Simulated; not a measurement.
{"formula": "Pd7Te4", "space_group": "P2_12_12", "property": "band gap", "method": {"name": "HSE06, without phonons or spin–orbit coupling, but for the values that name the coupling", "program": "dft", "known_error": "In our tests HSE06 closed several narrow gaps, of up to 0.3 eV, and an optical one of 0.75 eV. A zero can also be false where the real crystal has a lower symmetry."}, "notes": ["The calculation keeps the crystal's symmetry, so it could miss a gap that needs orbitals or charges to order, or atoms to pair."], "values": {"band_gap_eV": 0.0, "band_gap_with_spin_orbit_eV": 0.0}, "structure": {"cell": {"a": 7.058, "b": 10.518, "c": 5.885}, "sites": [["Pd", "2a", 0, 0, 0.1772], ["Pd", "4c", 0.0845, 0.2301, 0.4848], ["Pd", "4c", 0.135, 0.6311, 0.8316], ["Pd", "4c", 0.1824, 0.4207, 0.1418], ["Te", "2a", 0, 0, 0.6633], ["Te", "2b", 0, 0.5, 0.5004], ["Te", "4c", 0.1825, 0.7768, 0.1776]], "relaxed_in": "r²SCAN", "starting_structure": "a guess, made by putting other elements into another crystal's structure, and relaxing or resizing it with learned potentials"}, "ground_state": {"method": "r²SCAN", "program": "dft", "energy_above_hull_meV_per_atom": 77, "band_gap_eV": 0.0, "band_gap_with_spin_orbit_eV": 0.0, "magnetic_order": "none"}, "notes_on_the_results": {"notes": ["When HSE06 is made self-consistent with spin–orbit coupling, there is still no gap."]}, "run_times": {"this_property": ["HSE06 single point with band energies (22 atoms, 54 k-points, bands at 15 k-points): 2.6 min on 32 vCPUs (Intel Xeon).", "HSE06 single point (22 atoms, 54 k-points): 62 s on 32 vCPUs (AMD EPYC).", "r²SCAN+SOC single point with band energies (22 atoms, 72 k-points, with a search for the band edges over many further k-points): 53 s on 16 vCPUs (AMD EPYC).", "HSE06+SOC single point with band energies (22 atoms, 54 k-points, bands at 3 k-points): 44 min on 16 vCPUs (Intel Xeon).", "Together these used 14 vCPU-hours."]}}